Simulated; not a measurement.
{"material": "amorphous SiO₂/largely crystalline HfO₂ with an oxide layer of 75% Ag and 25% Mg", "family": "dipole layers between amorphous silica and largely crystalline hafnia", "design": {"dopant": "Mg", "codopant": "Ag", "share": 75}, "added_cations_1e14_per_cm2": {"Ag": 5.44, "Mg": 1.81}, "method": "Learned potentials made this structure. NEP89 quenched the two films, and PET-MAD relaxed them, and then, with every mass set to 25 u, melted the middle of the stack at 5000 K, held it at 3200 K for 4.5 ps, cooled it to 1400 K in 9 ps and then to 100 K, and relaxed it. r²SCAN at 500 eV (PAW, Γ point, dipole correction) then relaxed it for up to 12 steps, towards 0.12 eV/Å. Atoms tagged 0 stayed where the potentials put them, and those tagged 2 moved as one body. The undoped stacks' and crystalline oxides' values were calculated beforehand in the DFT code, with the same PAW files. A threshold shift is the vacuum step of a blank, which is the same stack with a layer of HfO₂, less this stack's.", "check_against_measurements": "This method missed its check: for six elements, differences between mean shifts were 0.32 V off, where 0.25 was allowed and predicting no change gives 0.44. That supports a large change's direction, and not its size. The other quantities are unchecked. No measured shift was compared for Ag.", "limits": "There is no silicon channel, gate metal or fixed charge, and the layer was put at the interface by hand. The potentials have no explicit long-range electrostatics. PET-MAD's energies favour large dipoles more than r²SCAN's do, so it probably exaggerates differences between layers. The slab's free faces can set its gap. The melt's height is fixed by an assumed volume for each oxide, which the added thickness mostly repeats.", "note": "This is one small glass. Its step scatters from glass to glass by 0.6 to 1.2 V, depending on the layer, so only the mean of many is a prediction. A state's shares are as the DFT code divides it among the atoms, and another division would give other shares.", "zero_of_the_shifts": "The blank only adds HfO₂ to HfO₂, which should shift nothing, yet its vacuum step lies 0.26 ± 0.05 V from that of the stack with no layer, for an unknown cause. So the zero of these shifts is unsure by about that much, and those from the blank were mostly more negative than the measured ones.", "threshold_shift_of_all_cells_V": {"mean": -0.831, "standard_error": 0.078, "cells": 123, "mean_from_the_stack_with_no_layer": -0.569}, "r2SCAN": {"vacuum_step_hafnia_less_silica_eV": -0.58, "slab_gap_eV": 2.652, "highest_filled_state_shares": {"O": 0.46, "Si": 0.01, "Hf": 0.02, "Ag": 0.51, "Mg": 0.0}, "lowest_empty_state_shares": {"O": 0.44, "Si": 0.04, "Hf": 0.06, "Ag": 0.45, "Mg": 0.02}, "threshold_shift_V": -0.965, "largest_force_left_eV_per_angstrom": 1.67, "dopants": {"Ag": {"effective_coordination_number": 3.83, "oxygen_bond_angstrom": 2.361, "share_of_its_oxygens_on_Si": 0.83, "share_of_its_oxygens_on_Hf": 0.56}, "Mg": {"effective_coordination_number": 3.65, "oxygen_bond_angstrom": 1.991, "share_of_its_oxygens_on_Si": 0.38, "share_of_its_oxygens_on_Hf": 0.62}}, "Si_O_Si_bridges": 41, "oxygens_on_one_Si": 14, "O_O_bonds": 0}, "structure_from_the_learned_potentials": {"cell_angstrom": [10.5, 10.5, 28.0], "elements": "O Si Si Si O O O Si O O O O O O O Si O O Si Si O O Si O O Si O O Si O Si O Si O Si O O O Si O O O O O Si Si O O O Si O O O O Si O O Si O O O O O Si O Si O Si Si Si O O O O O Hf O Hf O O Hf Hf Hf Hf Hf O O O Hf O O O O Hf O Hf O O O O O O O O O O O O O Hf O Hf Hf O Hf Hf O O O O Hf Hf O O O Hf O O Hf O Hf Hf Hf O O O Hf O O O O Hf O O Ag O O O Ag Ag O Ag Ag Ag Mg Mg O", "tags": "1110101001101010110001001000111010000111111011110110101010000101001110101111211111112121212222212212122212221221222111112111222111222211221221211111111111111", "positions_angstrom": [[2.179, 10.048, 11.584], [5.927, 9.456, 10.148], [1.269, 7.256, 12.021], [6.634, 8.382, 7.343], [9.938, 3.459, 14.408], [3.826, 2.789, 8.658], [6.385, 8.49, 11.378], [9.465, 2.589, 8.11], [0.504, 2.255, 7.647], [9.318, 7.811, 15.159], [1.369, 5.651, 12.245], [0.215, 10.23, 7.604], [4.314, 9.269, 10.004], [9.564, 5.928, 5.923], [6.31, 0.48, 10.57], [0.152, 10.073, 5.969], [0.116, 3.82, 11.085], [8.225, 4.581, 10.606], [8.408, 1.641, 5.674], [4.251, 2.934, 7.118], [5.741, 6.997, 7.345], [6.077, 5.861, 11.223], [5.97, 5.375, 7.265], [7.142, 5.053, 6.202], [2.788, 7.619, 11.562], [5.689, 0.572, 5.936], [8.088, 7.968, 6.799], [10.138, 7.206, 8.234], [9.124, 3.276, 10.933], [0.64, 8.198, 13.18], [6.636, 4.636, 10.297], [8.391, 1.663, 7.308], [2.996, 2.35, 9.97], [6.766, 9.087, 8.785], [2.854, 0.858, 5.981], [1.548, 0.157, 5.309], [4.211, 0.313, 5.266], [1.676, 1.4, 9.702], [0.784, 7.258, 9.366], [1.489, 2.27, 19.348], [6.034, 3.194, 10.679], [8.015, 7.091, 12.836], [1.389, 5.734, 9.56], [4.683, 4.481, 6.819], [0.361, 7.99, 14.82], [2.828, 8.967, 10.593], [3.677, 10.442, 15.673], [9.165, 2.271, 9.664], [3.076, 2.492, 6.056], [9.22, 2.142, 13.759], [1.93, 8.44, 9.267], [6.43, 4.784, 8.701], [2.626, 3.731, 10.74], [9.149, 4.119, 7.714], [3.133, 2.901, 15.677], [2.651, 0.53, 7.592], [0.156, 7.542, 10.847], [9.586, 7.378, 6.7], [9.504, 0.503, 5.275], [8.792, 3.213, 5.275], [6.974, 1.133, 5.085], [3.997, 1.568, 10.953], [6.045, 9.573, 6.43], [5.585, 1.763, 11.291], [5.433, 1.809, 6.972], [8.686, 4.574, 6.22], [5.704, 7.112, 13.663], [6.497, 7.093, 12.223], [1.4, 4.744, 10.864], [1.196, 0.878, 8.225], [8.595, 2.582, 12.276], [10.424, 8.464, 5.803], [0.046, 6.672, 17.662], [4.712, 2.514, 15.676], [9.869, 3.756, 17.707], [10.318, 8.485, 18.731], [10.265, 0.944, 21.1], [3.274, 3.535, 18.849], [7.766, 5.137, 15.103], [0.367, 10.208, 18.087], [1.688, 0.418, 16.41], [10.182, 5.17, 19.002], [10.303, 1.706, 18.478], [7.01, 9.412, 17.351], [6.765, 4.723, 22.488], [2.17, 1.916, 14.81], [5.016, 8.675, 22.853], [2.844, 2.25, 17.209], [5.016, 7.307, 21.382], [7.216, 4.105, 17.591], [3.261, 3.472, 20.902], [6.765, 6.19, 21.094], [10.268, 3.472, 20.906], [10.264, 4.721, 22.491], [3.263, 0.943, 21.097], [7.418, 7.134, 14.986], [5.012, 3.426, 22.853], [1.518, 8.671, 22.854], [3.225, 7.44, 17.06], [10.264, 6.191, 21.098], [4.831, 2.06, 19.098], [1.517, 3.425, 22.865], [1.514, 0.614, 22.915], [8.515, 0.618, 22.914], [4.741, 4.758, 18.49], [8.511, 5.869, 22.912], [6.772, 3.47, 20.905], [5.016, 0.616, 22.907], [5.076, 7.26, 19.306], [5.015, 2.057, 21.381], [6.772, 8.72, 20.899], [8.559, 3.598, 16.082], [1.514, 7.306, 21.38], [1.514, 5.868, 22.912], [8.516, 7.308, 21.38], [1.974, 6.006, 16.84], [1.752, 4.935, 18.631], [8.432, 8.946, 18.579], [1.193, 6.685, 15.15], [1.632, 7.722, 19.343], [10.265, 9.968, 22.486], [4.593, 0.881, 17.282], [2.869, 10.327, 18.05], [6.758, 7.104, 16.971], [3.267, 6.192, 21.098], [6.767, 9.972, 22.484], [10.267, 8.721, 20.898], [8.533, 1.934, 19.297], [6.459, 5.864, 18.518], [0.034, 1.604, 16.543], [1.514, 2.059, 21.389], [8.517, 2.061, 21.387], [3.264, 9.968, 22.484], [8.52, 3.426, 22.864], [9.936, 0.729, 13.434], [2.799, 4.466, 15.856], [3.264, 4.72, 22.489], [6.768, 0.942, 21.095], [6.657, 0.921, 17.306], [5.017, 5.868, 22.915], [8.518, 8.675, 22.855], [3.515, 8.503, 18.723], [3.264, 8.72, 20.897], [5.176, 9.494, 17.985], [4.338, 8.571, 14.749], [5.725, 1.799, 12.875], [7.017, 9.145, 15.369], [8.017, 2.027, 14.895], [3.666, 0.692, 13.42], [6.065, 3.686, 14.296], [0.98, 9.444, 15.231], [9.546, 5.379, 13.231], [8.498, 9.496, 12.926], [6.373, 0.315, 14.249], [1.044, 10.263, 13.137], [6.774, 2.504, 18.697], [8.465, 6.175, 19.303]]}, "structure_after_r2SCAN": {"cell_angstrom": [10.5, 10.5, 28.0], "elements": "O Si Si Si O O O Si O O O O O O O Si O O Si Si O O Si O O Si O O Si O Si O Si O Si O O O Si O O O O O Si Si O O O Si O O O O Si O O Si O O O O O Si O Si O Si Si Si O O O O O Hf O Hf O O Hf Hf Hf Hf Hf O O O Hf O O O O Hf O Hf O O O O O O O O O O O O O Hf O Hf Hf O Hf Hf O O O O Hf Hf O O O Hf O O Hf O Hf Hf Hf O O O Hf O O O O Hf O O Ag O O O Ag Ag O Ag Ag Ag Mg Mg O", "tags": "1110101001101010110001001000111010000111111011110110101010000101001110101111211111112121212222212212122212221221222111112111222111222211221221211111111111111", "positions_angstrom": [[2.308, 9.998, 11.544], [5.896, 9.372, 10.123], [1.417, 7.194, 12.037], [6.634, 8.382, 7.343], [10.118, 2.954, 14.413], [3.826, 2.789, 8.658], [6.223, 8.337, 11.34], [9.465, 2.589, 8.11], [0.504, 2.255, 7.647], [9.367, 6.913, 14.832], [1.448, 5.584, 12.197], [0.215, 10.23, 7.604], [4.301, 9.23, 9.846], [9.564, 5.928, 5.923], [6.301, 0.378, 10.508], [0.152, 10.073, 5.969], [0.114, 3.784, 11.056], [8.182, 4.446, 10.656], [8.408, 1.641, 5.674], [4.251, 2.934, 7.118], [5.741, 6.997, 7.345], [5.95, 5.722, 11.097], [5.97, 5.375, 7.265], [7.142, 5.053, 6.202], [2.9, 7.541, 11.465], [5.689, 0.572, 5.936], [8.088, 7.968, 6.799], [10.138, 7.206, 8.234], [9.14, 3.18, 10.941], [0.975, 8.038, 13.359], [6.608, 4.505, 10.277], [8.391, 1.663, 7.308], [3.026, 2.301, 9.972], [6.766, 9.087, 8.785], [2.854, 0.858, 5.981], [1.548, 0.157, 5.309], [4.211, 0.313, 5.266], [1.691, 1.349, 9.71], [0.76, 7.235, 9.388], [1.652, 1.53, 19.243], [6.044, 3.056, 10.679], [7.942, 6.832, 12.646], [1.347, 5.706, 9.542], [4.683, 4.481, 6.819], [0.426, 7.343, 14.838], [2.866, 8.905, 10.514], [3.54, 9.694, 15.652], [9.188, 2.218, 9.644], [3.076, 2.492, 6.056], [9.315, 1.753, 13.66], [1.905, 8.407, 9.234], [6.43, 4.784, 8.701], [2.635, 3.681, 10.717], [9.149, 4.119, 7.714], [3.171, 2.108, 15.498], [2.651, 0.53, 7.592], [0.236, 7.536, 10.925], [9.586, 7.378, 6.7], [9.504, 0.503, 5.275], [8.792, 3.213, 5.275], [6.974, 1.133, 5.085], [4.009, 1.509, 10.959], [6.045, 9.573, 6.43], [5.607, 1.623, 11.294], [5.433, 1.809, 6.972], [8.686, 4.574, 6.22], [5.645, 6.713, 13.54], [6.413, 6.908, 12.106], [1.409, 4.687, 10.82], [1.196, 0.878, 8.225], [8.71, 2.36, 12.246], [10.424, 8.464, 5.803], [0.186, 5.994, 17.41], [4.74, 1.682, 15.477], [9.934, 3.152, 17.668], [10.448, 7.837, 18.613], [10.37, 0.079, 20.978], [3.376, 2.772, 18.742], [7.826, 4.544, 14.964], [0.499, 9.687, 18.417], [1.68, -0.352, 16.629], [10.391, 4.628, 18.843], [10.352, 1.183, 18.47], [7.102, 8.72, 17.198], [6.87, 3.858, 22.367], [2.191, 1.182, 14.574], [5.121, 7.81, 22.731], [2.91, 1.511, 17.058], [5.122, 6.442, 21.261], [7.301, 3.446, 17.477], [3.366, 2.607, 20.781], [6.87, 5.325, 20.972], [10.373, 2.607, 20.784], [10.37, 3.856, 22.37], [3.368, 0.078, 20.976], [7.383, 6.535, 14.797], [5.117, 2.56, 22.731], [1.623, 7.806, 22.733], [3.362, 6.685, 16.934], [10.369, 5.326, 20.976], [4.906, 1.267, 18.96], [1.622, 2.559, 22.743], [1.619, -0.251, 22.793], [8.62, -0.247, 22.792], [4.903, 3.977, 18.44], [8.616, 5.004, 22.79], [6.877, 2.605, 20.784], [5.121, -0.249, 22.785], [5.181, 6.492, 19.184], [5.12, 1.192, 21.26], [6.877, 7.855, 20.778], [8.659, 3.053, 16.012], [1.619, 6.441, 21.258], [1.619, 5.003, 22.79], [8.621, 6.443, 21.259], [2.125, 5.257, 16.624], [1.898, 4.177, 18.391], [8.589, 8.266, 18.34], [1.356, 6.045, 14.963], [1.689, 6.836, 19.212], [10.37, 9.103, 22.364], [4.664, 0.121, 17.176], [2.994, 9.566, 18.113], [6.824, 6.453, 16.825], [3.372, 5.327, 20.976], [6.872, 9.106, 22.363], [10.372, 7.855, 20.777], [8.541, 1.159, 19.184], [6.563, 5.192, 18.379], [0.073, 0.898, 16.542], [1.619, 1.194, 21.267], [8.622, 1.196, 21.265], [3.369, 9.102, 22.362], [8.625, 2.561, 22.742], [9.995, 0.352, 13.251], [2.9, 3.7, 15.635], [3.369, 3.855, 22.368], [6.874, 0.077, 20.973], [6.703, 0.216, 17.146], [5.122, 5.003, 22.793], [8.623, 7.809, 22.734], [3.632, 7.71, 18.618], [3.369, 7.854, 20.776], [5.252, 8.717, 17.808], [4.297, 7.94, 14.747], [5.851, 1.451, 12.853], [7.186, 8.555, 15.216], [8.12, 1.544, 14.775], [4.067, -0.094, 13.347], [6.052, 3.194, 14.484], [0.746, 8.542, 15.932], [9.824, 5.011, 13.369], [8.919, 8.914, 12.782], [6.727, -0.208, 14.033], [1.341, 10.525, 13.134], [6.82, 1.835, 18.582], [8.616, 5.575, 19.158]]}, "run_times": ["melt and quench of 2 cells with the learned potential PET-MAD, 64 runs (157 atoms): 2,581 to 6,597 s each on 4 vCPUs (AMD EPYC, Intel Xeon).", "r²SCAN relaxation, 125 runs (157 atoms): 120 to 1,118 s each on 16 vCPUs (AMD EPYC, Intel Xeon).", "HSE06 single point, 4 runs (157 atoms): 373 to 488 s each on 16 vCPUs (AMD EPYC)."]}